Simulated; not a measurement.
{"formula": "Li2Pd3O4", "space_group": "Immm", "property": "refractive index and optical absorption", "method": {"name": "r²SCAN by independent particles, moved to HSE06's gap, without excitons, local fields, phonons or spin–orbit coupling", "program": "dft", "known_error": "In our tests on 54 crystals with direct gaps over 1.2 eV, it missed the refractive index measured below the gap by 3% on average, while Abbe numbers were about a quarter too high, and absorption near the edge was often only half the measured."}, "notes": ["The onsets share the error of HSE06's gap. We have no test on such crystals, and in our tests on nine compounds of Pd, Pt or Ir without moments, none an oxide, fluoride or chloride, HSE06 missed the measured gap by 0.3 eV on average, either way.", "Coordinates of k are in the reciprocal axes of the conventional cell."], "caution": "Some of these results are doubtful; see the notes after them.", "structure": {"cell": {"a": 2.949, "b": 5.404, "c": 12.522}, "sites": [["Li", "4i", 0, 0, 0.1879], ["Pd", "2b", 0, 0.5, 0.5], ["Pd", "4j", 0.5, 0, 0.3833], ["O", "8l", 0, 0.2573, 0.3747]], "relaxed_in": "r²SCAN", "starting_structure": "a calculated one from the Open Quantum Materials Database"}, "values": {"refractive_index_at_long_wavelengths": 2.63, "electronic_permittivity": 6.93, "refractive_index_at_589_nm": 2.88, "refractive_index_at_589_nm_by_polarisation": {"along a": 2.86, "along b": 3.22, "along c": 2.53}, "birefringence_at_long_wavelengths": 0.481, "birefringence_at_589_nm": 0.688, "abbe_number": null, "onset_of_direct_absorption_at_1_per_μm_eV": 2.83, "onset_above_band_gap_eV": 0.97, "onset_of_direct_absorption_at_10_per_μm_eV": 2.98, "direct_absorption_at_589_nm_per_μm": 0.007, "efficiency_of_an_ideal_solar_cell_0.5_μm_thick_by_direct_absorption_percent": 4.8}, "ground_state": {"method": "r²SCAN", "program": "dft", "energy_above_hull_meV_per_atom": 63, "magnetic_order": "none"}, "notes_on_the_results": {"notes": ["Every transition is moved up by 1.41 eV, which makes the least direct gap 2.04 eV, as in HSE06. The band gap in HSE06 is 1.86 eV, and without phonons nothing is absorbed between the two.", "The transition across r²SCAN's least direct gap, at the zone-boundary point k = (0.5, 0, 0.5), is forbidden or nearly so: its Kane energy 2|p|²/m is under 0.01 eV. The first transition at that point whose mean Kane energy is 1 eV or more lies 3.00 eV higher.", "Direct absorption that is under 1 per μm, but can still matter in a thick piece, begins at the least direct gap of 2.04 eV.", "Some polarisation reaches 1 per μm at 2.71 eV, and at 3.08 eV all of them do, a spread of 0.38 eV. By axis, it is first reached at 2.94 eV along a, 2.82 eV along b and 2.71 eV along c. In between, the strongest absorption falls back to 0.57 per μm, at 2.80 eV.", "Up to 9 eV, the mean ε₂, smoothed by 0.1 eV, has peaks of 8.4 at 3.5 eV, 9.6 at 4.1 eV and 7.9 at 7.2 eV.", "Light of 589 nm lies above the direct gap, so the index there is the real part of a complex one, which we haven't tested and which can change fast with the wavelength. The mean index rises by 0.2826 from 656 to 486 nm, for an Abbe number of 6.7, which doesn't count, since the crystal absorbs at or near those wavelengths.", "Sunlight (AM1.5G) offers 17.9 mA/cm² above the band gap of 1.86 eV, of which a film 500 nm thick on a mirror, with no reflection at its front, absorbs 3.5 by direct transitions. With only the radiative loss of a perfect absorber with that gap, a film's efficiency would be 4.8%. That is as uncertain as the absorption near the edge.", "The shift exceeds the gap that it corrects, so the strength of the absorption near the edge is uncertain.", "The remaining notes are on the crystal's structure and ground state.", "In our tests on compounds of Rh, Ir, Pd, Pt or Au with oxygen or a halogen, so narrow a gap in r²SCAN was typically 45 to 65% narrower than HSE06's, which may itself be too wide."]}, "run_times": {"this_property": ["HSE06 single point with band energies (9 atoms, 135 k-points, bands at 7 k-points): 13 s on 16 vCPUs (Intel Xeon).", "r²SCAN single point with independent-particle optics (9 atoms, 432 k-points, 81 bands, k·p interpolation between the k-points): 76 s on 4 vCPUs (Intel Xeon).", "r²SCAN single point with independent-particle optics (9 atoms, 432 k-points, 1 k-point for the optics, 27 empty bands): 16 s on 4 vCPUs (Intel Xeon).", "Together these used 9.6 vCPU-minutes."]}}